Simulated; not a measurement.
{"formula": "BiTeS", "space_group": "C2/m", "property": "Seebeck coefficient against doping and temperature", "of": {"carriers": "electrons"}, "method": {"name": "Boltzmann equation at a constant relaxation time, on r²SCAN's bands with spin–orbit coupling and without rVV10", "program": "The DFT code and BoltzTraP2 26.3.1", "known_error": "In our tests on six undoped semimetals at 300 K, it had the wrong sign in four, and missed the measured coefficients by 9 to 177 μV/K. In later tests with the DFT code on ScAs and WSi₂, whose bands overlap by over 1 eV, it had the right signs, and missed their small coefficients by up to 7 μV/K. Our only test on a doped crystal whose bands overlap by over 0.1 eV in r²SCAN was Cu₃SbSe₄, which is really a semiconductor, and there it missed measured coefficients by up to 340 μV/K."}, "notes": ["BoltzTraP2 interpolated the bands from 746 k-points that symmetry leaves distinct, and misses further points near the edges by about 4 meV.", "Each mass is that of one parabolic band with as many electrons and the same conductivity or Seebeck coefficient. Those are of the electrons alone, and count the undoped crystal's own among them.", "While one sign of carrier conducts, the coefficient depends on how the relaxation time changes with energy, and not on its length. The second set of values has scattering in proportion to the density of states, which in doped crystals missed measurements by more, nearly always falling short, and sometimes had the wrong sign. Among undoped semimetals it had the measured sign in CoSi, NbP, NbAs, TaAs and ScAs, but on r²SCAN's bands not in Fe₂VAl.", "Doping only moves the Fermi level in the static crystal's bands, which is crude at 10²¹ per cm³. Phonon drag and polarons are left out, and whether the crystal can be so doped or so heated isn't calculated."], "caution": "Some of these results are doubtful; see the notes after them.", "structure": {"cell": {"a": 15.265, "b": 4.265, "c": 5.859, "beta": 107.04}, "sites": [["Bi", "4i", 0.1609, 0, 0.2548], ["Te", "4i", 0.4887, 0, 0.7268], ["S", "4i", 0.214, 0, 0.7155]], "relaxed_in": "r²SCAN+rVV10", "starting_structure": "a calculated one from the Alexandria database"}, "values": {"net_doping_per_cm3": [1e+18, 1e+19, 1e+20, 1e+21], "seebeck_coefficient_microvolt_per_K": {"300 K": [-78, -80, -88, -12], "600 K": [-111, -112, -115, -26], "900 K": [-116, -117, -118, -39]}, "seebeck_coefficient_with_scattering_by_density_of_states_microvolt_per_K": {"300 K": [-10, -11, -31, -20], "600 K": [-55, -57, -68, -36], "900 K": [-90, -91, -94, -42]}, "seebeck_coefficient_by_axis_microvolt_per_K": {"best conducting": {"300 K": [-119, -119, -109, -13], "600 K": [-165, -163, -147, -27], "900 K": [-167, -166, -153, -40]}, "second": {"300 K": [46, 47, 52, 12], "600 K": [79, 80, 87, 18], "900 K": [100, 101, 108, 35]}, "third": {"300 K": [1, -1, -10, 9], "600 K": [19, 17, 8, 30], "900 K": [44, 43, 34, 17]}}, "conductivity_over_relaxation_time_1e18_per_ohm_m_s": {"300 K": [25, 26, 38, 160], "600 K": [32, 33, 43, 150], "900 K": [42, 42, 50, 150]}, "conductivity_over_relaxation_time_by_axis_1e18_per_ohm_m_s": {"best conducting": {"300 K": [55, 58, 97, 470], "600 K": [74, 77, 110, 450], "900 K": [100, 100, 130, 430]}, "second": {"300 K": [15, 15, 12, 4.5], "600 K": [18, 17, 14, 4.4], "900 K": [20, 19, 17, 5.0]}, "third": {"300 K": [4.3, 4.3, 4.5, 3.3], "600 K": [4.9, 4.9, 4.8, 3.7], "900 K": [5.5, 5.5, 5.3, 4.4]}}, "undoped_seebeck_coefficient_microvolt_per_K": {"300 K": -77, "600 K": -111, "900 K": -116}, "undoped_seebeck_coefficient_with_scattering_by_density_of_states_microvolt_per_K": {"300 K": -10, "600 K": -55, "900 K": -90}, "undoped_seebeck_coefficient_by_axis_microvolt_per_K": {"best conducting": {"300 K": -118, "600 K": -165, "900 K": -168}, "second": {"300 K": 46, "600 K": 79, "900 K": 100}, "third": {"300 K": 1, "600 K": 19, "900 K": 44}}, "undoped_conductivity_over_relaxation_time_1e18_per_ohm_m_s": {"300 K": 25, "600 K": 32, "900 K": 42}, "undoped_conductivity_over_relaxation_time_by_axis_1e18_per_ohm_m_s": {"best conducting": {"300 K": 54, "600 K": 74, "900 K": 100}, "second": {"300 K": 15, "600 K": 18, "900 K": 20}, "third": {"300 K": 4.3, "600 K": 4.9, "900 K": 5.5}}, "undoped_carriers_of_each_sign_per_cm3": {"300 K": 8.3e+19, "600 K": 1.2e+20, "900 K": 1.7e+20}, "fermi_level_above_the_conduction_band_bottom_eV": {"300 K": [0.17, 0.17, 0.2, 0.43], "600 K": [0.15, 0.15, 0.19, 0.44], "900 K": [0.15, 0.15, 0.18, 0.44]}, "conductivity_mass_in_electron_masses": {"300 K": [0.13, 0.13, 0.13, 0.18], "600 K": [0.14, 0.14, 0.14, 0.18], "900 K": [0.15, 0.15, 0.15, 0.2]}, "seebeck_mass_in_electron_masses": {"300 K": [0.94, 0.97, 1.2, 0.4], "600 K": [0.97, 0.98, 1.0, 0.45], "900 K": [0.88, 0.88, 0.87, 0.45]}, "highest_power_factor_over_relaxation_time_1e10_W_per_m_K2_s": {"300 K": 34, "600 K": 66, "900 K": 79}, "doping_at_that_power_factor_per_cm3": {"300 K": 2e+20, "600 K": 2e+20, "900 K": 3e+20}, "seebeck_coefficient_at_that_power_factor_microvolt_per_K": {"300 K": -77, "600 K": -104, "900 K": -108}, "overlap_of_these_bands_eV": 0.32}, "ground_state": {"method": "r²SCAN+rVV10", "program": "dft", "energy_above_hull_meV_per_atom": 53, "magnetic_order": "none"}, "notes_on_the_results": {"notes": ["The undoped crystal's own electrons and holes change the coefficient by 10 μV/K or more up to 10²⁰ per cm³ at 300 K, up to 10²⁰ at 600 K and up to 10²⁰ at 900 K, and the second set's often at heavier doping and lower temperature too. Those values hang on the overlap, and on giving electrons and holes the same relaxation time. r²SCAN can close a real gap. HSE06 gives these bands no gap.", "The bands have an overlap of 0.32 eV, against an overlap of 0.18 eV without spin–orbit coupling. A narrow gap or an overlap can change much with the method, and these results with it.", "Within 0.3 eV of their bottom, the conduction bands have minima at the zone-boundary point k = (0, 0, 0.5) (one valley), at a point near k = (0.69, 0.29, −0.5) (2 valleys, 0.17 eV higher) and at a point near k = (0.99, 0.49, −0.5) (2 valleys, 0.21 eV higher). Here k is in the reciprocal axes of the conventional cell. Valleys with a barrier of under 15 meV between them count as one.", "If the real crystal has a gap, even HSE06 may leave it too narrow or closed, since the structure was relaxed without one, which can move the bonds that set it.", "The undoped values hang on the overlap, and the coefficient above all on the assumption that electrons and holes have the same relaxation time.", "The values without an axis are for grains of all orientations side by side. In so low a symmetry the axes are the conductivity's principal ones, which are found anew at each doping and temperature. It can conduct under 5% as well along the second and along the third as it does at best, so the coefficient there is of little use, and a few carriers of the other sign can set it.", "The highest power factor is sought among the dopings of 10¹⁷ to 10²¹ per cm³ that give the coefficient the carriers' own sign, and leave the Fermi level within 0.5 eV of the overlap. At 300 K its coefficient is under 100 μV/K in size, so the carriers' own conduction of heat would leave a poor thermoelectric.", "The remaining notes are on the crystal's structure and ground state.", "The ground state's bands, in r²SCAN+rVV10, touch or overlap only slightly, and that functional can close a real gap.", "Spin–orbit coupling takes the ground state's density of states at the Fermi level from 0.05 to 0.07 per eV per atom."]}, "run_times": {"this_property": ["r²SCAN single point, 2 runs (6 atoms): 7 s (64 k-points) and 21 s (540 k-points) on 4 vCPUs (AMD EPYC).", "r²SCAN single point with band energies, 2 runs (6 atoms, 240 k-points): 13 s (bands at 372 k-points) and 21 s (bands at 1,215 k-points) on 16 vCPUs (AMD EPYC).", "r²SCAN single point with band energies (6 atoms, 240 k-points, bands at 10 k-points): 20 s on 4 vCPUs (AMD EPYC).", "r²SCAN+SOC single point with band energies, 4 runs (6 atoms, 315 k-points): from 17 s (bands at 58 k-points) to 38 s (bands at 243 k-points) on 16 vCPUs (AMD EPYC), summing to 2.0 min.", "BoltzTraP2, band interpolation and Boltzmann transport (6 atoms, 5 bands, 746 irreducible k-points): 30 s on 4 vCPUs (AMD EPYC).", "BoltzTraP2, band interpolation and search for valleys (6 atoms, 5 bands, 746 irreducible k-points): 28 s on 4 vCPUs (AMD EPYC).", "Together these used 49 vCPU-minutes."]}}